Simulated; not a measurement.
{"material": "amorphous Si₇₄Al₂₆ oxynitride with 37% N", "nominal_atomic_percent": {"Al": 10.09, "N": 22.65, "O": 38.56, "Si": 28.7}, "how_its_cells_were_made": "The learned potential PET-MAD-S 1.6 cooled 6 melts of about 99 atoms (starting temperature 3900 to 4100 K) at 85 to 91 K/ps, with its pressure corrected to DFT's, to 45% of their starting temperature, and then to 300 K in a few ps. VASP, in r²SCAN+rVV10 without spin, then relaxed each glass's atoms and volume at 0 K. Springs kept the hot anions from pairing. So fast a quench leaves more disorder than a real glass has, and the composition may really crystallise or unmix.", "cell": "Number 6 of 6. One cell's values scatter about the glass's.", "atoms_in_the_cell": {"Al": 10, "N": 22, "O": 38, "Si": 28}, "structure": {"method": "A learned potential's quench, last relaxed in r²SCAN+rVV10 by our DFT code.", "cubic_cell_side_angstrom": 10.399, "positions_angstrom": {"Al": [[3.59, 0.62, 3.8], [6.0, 6.29, 7.15], [1.51, 4.91, 7.53], [8.79, 6.86, 8.64], [10.19, 9.58, 9.79], [2.43, 5.3, 4.26], [7.48, 5.19, 4.14], [1.04, 1.21, 1.99], [4.91, 8.91, 5.62], [1.05, 0.66, 5.23]], "N": [[3.45, 9.32, 4.52], [7.17, 1.11, 5.17], [4.99, 0.05, 6.74], [6.83, 8.88, 6.06], [2.29, 4.01, 5.95], [8.6, 8.09, 2.03], [6.52, 6.51, 3.16], [10.06, 0.04, 1.25], [3.08, 0.21, 9.02], [4.03, 5.11, 3.34], [5.3, 3.13, 1.89], [5.09, 5.8, 0.75], [7.4, 1.15, 2.17], [6.32, 3.79, 4.31], [6.04, 8.43, 0.62], [8.72, 8.55, 9.62], [1.28, 8.51, 9.91], [8.91, 5.01, 2.66], [3.93, 7.76, 9.17], [4.85, 0.3, 2.47], [0.92, 4.22, 3.78], [4.02, 2.36, 4.48]], "O": [[5.7, 3.62, 9.51], [8.64, 7.62, 4.44], [10.17, 0.51, 8.7], [0.86, 9.37, 5.38], [0.83, 4.04, 1.08], [2.77, 8.99, 7.22], [10.39, 4.6, 6.56], [6.72, 9.3, 3.47], [5.15, 1.22, 0.11], [2.22, 5.94, 10.36], [2.02, 6.94, 4.59], [9.14, 10.22, 3.68], [8.35, 3.81, 5.6], [3.55, 9.55, 0.71], [0.15, 2.11, 5.47], [9.92, 2.35, 2.19], [8.43, 1.76, 10.2], [9.11, 2.77, 7.91], [1.49, 3.85, 8.88], [6.37, 6.92, 8.77], [1.76, 0.94, 3.56], [2.37, 1.45, 0.95], [7.96, 6.4, 0.37], [0.14, 6.64, 1.19], [4.04, 2.61, 7.5], [8.14, 5.25, 8.0], [0.94, 8.71, 2.96], [4.64, 7.35, 6.51], [2.5, 1.14, 6.34], [2.27, 6.41, 7.44], [4.97, 4.96, 7.37], [3.38, 3.68, 0.2], [9.1, 7.59, 7.07], [7.6, 0.58, 7.88], [4.26, 7.77, 2.43], [0.0, 6.2, 9.02], [6.51, 2.87, 7.03], [7.15, 6.25, 5.79]], "Si": [[4.84, 9.12, 1.74], [3.32, 2.64, 6.02], [7.72, 8.11, 0.42], [6.7, 0.09, 6.62], [8.85, 1.35, 1.29], [2.85, 8.98, 9.65], [3.57, 0.82, 0.1], [8.82, 1.37, 8.62], [5.75, 1.5, 1.65], [7.46, 7.87, 3.33], [9.89, 9.26, 2.55], [5.31, 7.13, 10.0], [9.03, 6.32, 1.61], [1.89, 8.53, 4.41], [7.0, 2.81, 5.46], [1.94, 4.33, 10.33], [4.96, 6.27, 2.45], [5.33, 3.52, 7.94], [10.33, 4.04, 2.45], [8.02, 7.7, 5.95], [0.91, 6.87, 10.16], [4.92, 4.1, 0.48], [0.71, 3.6, 5.32], [7.57, 0.32, 3.71], [8.89, 4.15, 7.15], [3.44, 0.11, 7.37], [3.37, 7.5, 7.56], [4.84, 3.58, 3.53]]}}, "density": {"method": "The volume that VASP's r²SCAN+rVV10 gave after the learned potential's quench.", "known_error": "It was 4% from the measured density (root mean square) in 45 oxide glasses and dense films.", "g_per_cm3": 2.91}, "thermal_conductivity": {"method": "Calculated by the harmonic theory of Allen and Feldman, in r²SCAN+rVV10 without spin, by our plane-wave PAW DFT code. That relaxed the cell's atoms again at its volume, to 0.003 eV/Å, and found its force constants by perturbation theory, at 500 eV and Γ. They were interpolated to 4×4×4 wavevectors, with the long-ranged forces of the Born charges. A mode's diffusivity sums its couplings to the others by the heat flux, and we gave that sum's delta function a Gaussian's standard deviation of 1.7 meV, which is four spacings of the lower half of the modes. The modes have Bose–Einstein statistics, and the structure is frozen at every temperature. Anharmonicity, the long free paths of sound waves, any electrons' heat and a film's interfaces are left out.", "known_error": "It usually reads low, and it failed its check on films. For about 55 bulk oxide glasses at room temperature, it gave a median 0.8 of the measured value, and 0.65 to 1.1 for eight in ten. About a quarter of those were measured as diffusivities, which we multiplied by our own heat capacities. For 19 oxide and nitride films the median was 0.8 too, but that range was 0.5 to 1.6, and it predicted the changes between one laboratory's films no better than assuming none. In–Zn and In–Ga–Zn oxides read 0.45 to 0.75, and no oxide of Hf or Zr could be checked. Other temperatures are nearly unchecked, and the cold values can be much lower still, as Si₃N₄'s was at 100 K.", "at_300_k_w_per_m_k": 1.19, "along_x_y_and_z_at_300_k_w_per_m_k": [1.05, 1.32, 1.19], "by_temperature_w_per_m_k": {"100 K": 0.464, "150 K": 0.728, "200 K": 0.928, "250 K": 1.08, "300 K": 1.19, "400 K": 1.34, "500 K": 1.43, "600 K": 1.49}}, "dielectric_response": {"method": "Perturbation theory in r²SCAN+rVV10 by our DFT code, on a shifted 2×2×2 mesh, with the ions' part from the harmonic modes at Γ. One soft mode can dominate that part in a cell.", "known_error": "These weren't themselves checked against measurements. In 356 oxide cells both constants were a median 2% above those of a method in VASP, whose static constant erred by about 25% against measured oxides. That one was 1.6 to 1.8 times too high for five of nine films with much La or Zr, and only 0.4 to 0.6 of the four highest measured constants, those of Nb₂O₅, SrTa₂O₆, LaLuO₃ and a bismuth borate.", "electronic_dielectric_constant": 3.09, "static_dielectric_constant": 8.13, "mean_born_charges_e": {"Al": 2.81, "N": -2.2, "O": -1.85, "Si": 3.24}}, "run_times": ["r²SCAN+rVV10 relaxation, perturbation theory with a field and Allen–Feldman sums in our DFT code (98 atoms): 348 s on 16 vCPUs (AMD EPYC)."]}